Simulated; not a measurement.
{"formula": "Ca5MgCu", "space_group": "P4/mmm", "property": "orbital make-up of the electronic states", "method": {"name": "r²SCAN, with Löwdin's projections of the states", "program": "our DFT code", "known_error": "In our tests on 61 crystals, our DFT code and VASP agreed within 0.05 eV on a centre and 1 point on a share nine times in ten, but another choice of orbitals often changes a share by 10 to 60% of itself, and typically moves a centre by 0.1 eV, or by 0.3 for an early metal's d and 0.7 for a metal's p."}, "notes": ["Our DFT code projects the states on free atoms' orbitals, made orthogonal by Löwdin's method, and our own script averages over energy, so counts and shares are approximate.", "A shell's centre is the mean energy of the middle 80% of its filled states, over all its element's atoms, and its marks are the means around their 10% and 90% points. Its count includes its share of the bonds, so a formally empty shell has one too.", "Energies are from the Fermi level, and states are counted down to −12 eV. A shell may have gaps between its marks, so its centre is a mean and needn't be a level. Weight in a distant band can pull a mark far out, and the centre too.", "Densities of states are of both spins, and are converged to about 5%, except beside narrow peaks and in dips. Those at the Fermi level are averaged over about 0.1 eV, so beside a steep edge they take in its tail.", "The rest of the states lies in shells that aren't named, such as most elements' outer s, or in no orbital, as between the atoms. Most metals' empty p shells aren't projected on, so their neighbours' counts and shares take in part of that weight.", "The empty d shell of Ca is projected on for the shares, and not for the counts.", "The d shell of Ca is wide enough to take in part of the neighbours' states, so its weight at the Fermi level can be too high."], "values": {"filled_shells": {"Cu 3d": {"electrons_per_atom": 9.9, "centre_eV": -2.94, "lower_mark_eV": -3.0, "upper_mark_eV": -2.9}}, "states_at_the_fermi_level_per_eV_per_atom": 0.96, "mean_states_per_eV_per_atom_in_ranges_from_the_fermi_level": {"−1.5 to 0 eV": 0.61, "−0.3 to 0 eV": 0.95, "0 to 0.3 eV": 0.81, "0 to 1.5 eV": 1.01}, "shares_at_the_fermi_level_percent": {"Ca 3d": 60, "Cu 3d": 1, "the rest": 39}, "states_at_the_fermi_level_per_eV_per_atom_of_its_element": {"Ca 3d": 0.81, "Cu 3d": 0.039}}, "structure": {"cell": {"a": 5.067, "c": 9.144}, "sites": [["Ca", "1a", 0, 0, 0], ["Ca", "4i", 0, 0.5, 0.3074], ["Mg", "1c", 0.5, 0.5, 0], ["Cu", "1b", 0, 0, 0.5]], "relaxed_in": "r²SCAN", "starting_structure": "a calculated one from the Alexandria database"}, "ground_state": {"method": "r²SCAN", "program": "our DFT code", "energy_above_hull_meV_per_atom": 91, "magnetic_order": "none"}, "notes_on_the_results": {"notes": ["Within 1.5 eV of the Fermi level the density of states, per eV and atom and averaged over about 0.1 eV, is highest (1.35) at +1.45 eV. Within 1.5 eV of the Fermi level it is lowest (0.34) at −1.25 eV."]}, "run_times": {"this_property": ["Our DFT code, r²SCAN single point with density of states, 2 runs (7 atoms, 196 k-points, 1,183-point k-mesh for the density of states): 21 to 31 s each on 4 vCPUs (AMD EPYC).", "Of these, the runs added for the analysis of the shells (methods run: r²SCAN) used 2.1 vCPU-minutes.", "Of these, the runs added for the analysis of the Fermi level (methods run: r²SCAN) used 84 vCPU-seconds.", "A calculation may also rest on runs that weren't added for it."]}}